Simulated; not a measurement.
{"subject": "A step of wet etching: the Si–N bond of SiF₃–N(SiH₃)₂, attacked in water by H₃PO₄, with 3 further water molecules", "context": "The cluster is a free molecule that stands for one site of silicon nitride, with no lattice to hold it. The etchant is met in hot phosphoric acid. Clusters and etchants are crossed systematically, so this needn't be a workable etch, and one step's rate isn't a film's etch rate.", "cluster_smiles": "F[Si:1](F)(F)[N:2]([SiH3])[SiH3]", "etchant_smiles": "[OH:3]P(O)(O)=O", "numbered_atoms": "1 is the centre, 2 leaves it, and 3 or an atom like it attacks. Protons on N, O, S and halogens are free to move, so the names are of the starting forms.", "total_charge": 0, "method": {"search": "A learned potential (OrbMol-v2), with a correction for the solvent that we fitted to DFT, searched at random for the complexes, intermediates and saddles, with protons passing directly or by way of the other molecules. It kept only paths on which the named etchant breaks the named bond, though a water may bind the centre too, and which leave the cluster's other bonds whole. So an attack by another of the molecules, on another bond or on a capping group may be faster. Most of that search ran on a quicker network that we taught to copy the potential, which then refined the lowest. All structures are closed shells, so no path by way of radicals, or of the solid's own electrons and holes, was searched.", "structures_and_vibrations": "B3LYP-D4 in PySCF, in a C-PCM continuum of water with SMD's radii (but at least 2 Å for metals), then converged the lowest candidates, followed each saddle downhill to both its ends by relaxations in short steps, and gave the vibrations, by differences of its forces. Its basis is def2-SVP on H to F, and def2-TZVP on heavier atoms without the main groups' f functions, with diffuse functions on N, chalcogens and halogens. Every structure, vibration and energy here is from DFT or beyond. ", "energies": "Final energies are single points by PySCF, in the def2-TZVPD basis with density fitting, in SMD's continuum of water at 25 °C, with SMD18's radii for Br and I and at least 2 Å for each metal. Elements past Kr have def2's scalar-relativistic core potentials, and there is no other relativity, no spin–orbit coupling and no counterpoise correction. The second continuum is C-PCM, with 1.2 times the van der Waals radii (1.32 Å for H, and at least 2.4 Å for metals) and no surface tensions. The values in a vacuum are on the same structures. There most ions with two or more negative charges don't bind their last electrons, which only the basis holds in. CCSD(T) is a composite estimate of its basis limit in a vacuum, with ωB97M-V's solvation energy added: Hartree–Fock in quadruple zeta, MP2's correlation extrapolated from triple and quadruple zeta (both by PySCF), and Psi4's DLPNO-CCSD(T) less its local MP2 in triple zeta, with its normal cut-offs, but for a tight one on pairs and looser ones on triples. The bases are jun-cc-pV(n+d)Z for H, B to F and Al to Cl, cc-pwCVnZ for the d block, and aug-cc-pwCVnZ less its highest diffuse shell for the heavier p block, with core potentials from Cu on. The d block's outer cores and the heavier p block's d shells are correlated, and other cores are frozen. On 14 small reactions of ours, the local approximation was 0.014 eV (0.6% of their mean size) from canonical CCSD(T) on average, and at most 0.04 eV (3%), and bound every complex a little too weakly.", "charges_and_bond_orders": "Charges, Wiberg's bond orders (both in intrinsic atomic orbitals) and frontier levels are ωB97M-V's in SMD. Atoms are numbered by their lines in that point's own structure, and angles are in degrees.", "free_energies": "A free energy adds to each method's energy the zero-point and thermal terms of a rigid rotor and harmonic oscillator, with Grimme's free-rotor entropy for soft modes, at 1 mol/L. Each state is the lowest arrangement that was found for it, with no symmetry number or entropy of conformers, so values are for one bond. Changes of conformer and of hydrogen bonds, the moves of protons away from an intermediate's centre or within the reactants' and products' complexes, and a metal's uptake of water are all taken to be fast.", "barriers_and_rates": "The barrier is the largest rise in free energy along the path, from the separate reactants, their complex, or any intermediate that is reached before that rise's top. B3LYP-D4, with estimated thermal terms, judges which minima off the path are so reached. But where such a minimum seemed deep enough to raise the barrier, and its way in lay within about 30 kJ/mol of that top, ωB97M-V at 25 °C settles it for all methods. Every method's barrier is along the path that is lowest by ωB97M-V, which needn't be its own lowest. Rates are Eyring's, with no tunnelling or recrossing. The continuum is that of pure water at 25 °C at every temperature, which is a rough stand-in for a hot or concentrated bath, and its own entropy is counted in the energy. Bringing molecules together costs a gas's entropy here, so a barrier from the separate reactants probably grows too fast with temperature, by roughly 15 kJ/mol in 100 K, and these rates give no reliable activation energy."}, "known_errors": "These calculations missed their check against measurements, in every method. On 31 measured rates of molecules in water, ωB97M-V's barriers are 13 kJ/mol (17%) off on average, which is over a hundredfold in rate. It orders 49 of 53 clearly different pairs of molecules' rates rightly, but its differences are about as far off as the measured ones are large. Against 19 etch rates of Si, Ge and their compounds, each taken as one site's barrier, it's 27 kJ/mol (30%) off, and orders only 16 of 21 clear pairs rightly, so it doesn't predict selectivities. Its 22 activation energies are 30 kJ/mol (51%) too low on average. No molecule tested an oxidation, fluoride's attack on Si, or any bond of Si or Ge but Si–O, and nothing tested HfO₂, ZrO₂, a low-k film or any III–V compound but AlN. For Si–N bonds, ωB97M-V's barriers are 38 kJ/mol (40%) too low on average against six etch rates of silicon nitride, and they wrongly make it faster than silica in dilute HF. In our own tests, three new searches in place of the one, with an earlier and less thorough way of following them up, moved 102 barriers by 4 kJ/mol (6%) on average, 13 of them by over 10, and by at most 26. Converging and vibrating the structures again in a triple-zeta basis on every atom moved 21 smaller cases' barriers by 1.2 kJ/mol (1.4%) on average, and by at most 4. The forces leave out the grid's response. Adding it, on a finer grid, moved 34 structures' free energies by 0.3 kJ/mol on average (0.4% of a typical barrier), and by at most 3.", "separate_reactants": {"about": "The zero of every level is the cluster alone at 1 mol/L, and the etchant together with its waters at 1 mol/L, each in the continuum.", "cluster": {"centre": "Si2", "centre's_charge": 2.08, "centre's_neighbours": [{"atoms": "Si2–N5", "group": "N(Si)(Si), which leaves", "length_ang": 1.675, "bond_order": 0.83, "charge": -1.36, "hydrogen_bonds_accepted": 0}, {"atoms": "Si2–F1", "group": "F", "length_ang": 1.591, "bond_order": 0.66, "charge": -0.56, "hydrogen_bonds_accepted": 0, "angle_from_the_leaving_atom": 114}, {"atoms": "Si2–F3", "group": "F", "length_ang": 1.592, "bond_order": 0.65, "charge": -0.56, "hydrogen_bonds_accepted": 0, "angle_from_the_leaving_atom": 110}, {"atoms": "Si2–F4", "group": "F", "length_ang": 1.592, "bond_order": 0.66, "charge": -0.56, "hydrogen_bonds_accepted": 0, "angle_from_the_leaving_atom": 114}], "highest_filled_eV": -10.519, "lowest_empty_eV": 0.73}, "etchant_with_its_waters": {"molecules": "H₃PO₄ + 3 H₂O", "highest_filled_eV": -11.023, "imaginary_modes_counted_as_real_per_cm": ["14i"]}}, "mechanism": "associative: the centre takes a new group, and the bond breaks afterwards", "lowest_path_found": [{"point": "the reactants' complex", "molecules": "Si₃H₆NF₃ + H₃PO₄ + 3 H₂O", "free_energy_at_25_C_kJ_per_mol": {"ωB97M-V": 27.4, "PBE0-D3(BJ)": 30.2, "r²SCAN-D4": 24.6, "LC-ωPBE-D3(BJ)": 29.8, "CCSD(T)": 38.2, "ωB97M-V in C-PCM": 26.3}, "energy_without_thermal_terms_by_ωB97M-V_kJ_per_mol": -36.2, "centre": "Si2", "centre's_charge": 2.04, "centre's_neighbours": [{"atoms": "Si2–N5", "group": "N(Si)(Si), which leaves", "length_ang": 1.684, "bond_order": 0.82, "charge": -1.35, "hydrogen_bonds_accepted": 0}, {"atoms": "Si2–F1", "group": "F", "length_ang": 1.591, "bond_order": 0.66, "charge": -0.56, "hydrogen_bonds_accepted": 0, "angle_from_the_leaving_atom": 117}, {"atoms": "Si2–F3", "group": "F", "length_ang": 1.595, "bond_order": 0.65, "charge": -0.56, "hydrogen_bonds_accepted": 0, "angle_from_the_leaving_atom": 119}, {"atoms": "Si2–F4", "group": "F", "length_ang": 1.612, "bond_order": 0.62, "charge": -0.58, "hydrogen_bonds_accepted": 0, "angle_from_the_leaving_atom": 107}]}, {"point": "saddle 1", "what": "Between the two ends of its descents, Si2–O11 forms.", "unstable_mode_per_cm": "55i", "that_mode_mostly_changes": ["Si2–O11"], "free_energy_at_25_C_kJ_per_mol": {"ωB97M-V": 28.3, "PBE0-D3(BJ)": 30.9, "r²SCAN-D4": 26.2, "LC-ωPBE-D3(BJ)": 30.0, "CCSD(T)": 40.5, "ωB97M-V in C-PCM": 27.6}, "energy_without_thermal_terms_by_ωB97M-V_kJ_per_mol": -36.4, "centre": "Si2", "centre's_charge": 2.02, "centre's_neighbours": [{"atoms": "Si2–N5", "group": "N(Si)(Si), which leaves", "length_ang": 1.688, "bond_order": 0.81, "charge": -1.35, "hydrogen_bonds_accepted": 0}, {"atoms": "Si2–F1", "group": "F", "length_ang": 1.598, "bond_order": 0.64, "charge": -0.57, "hydrogen_bonds_accepted": 0, "angle_from_the_leaving_atom": 120}, {"atoms": "Si2–F3", "group": "F", "length_ang": 1.595, "bond_order": 0.65, "charge": -0.57, "hydrogen_bonds_accepted": 0, "angle_from_the_leaving_atom": 118}, {"atoms": "Si2–F4", "group": "F", "length_ang": 1.621, "bond_order": 0.6, "charge": -0.59, "hydrogen_bonds_accepted": 0, "angle_from_the_leaving_atom": 104}, {"atoms": "Si2–O11", "group": "O(P)", "length_ang": 2.447, "bond_order": 0.14, "charge": -0.98, "hydrogen_bonds_accepted": 1, "angle_from_the_leaving_atom": 80}]}, {"point": "intermediate 1", "what": "an adduct", "molecules": "Si₃H₈PNO₄F₃⁻ + H₃O⁺ + 2 H₂O", "free_energy_at_25_C_kJ_per_mol": {"ωB97M-V": 12.0, "PBE0-D3(BJ)": 12.0, "r²SCAN-D4": 7.7, "LC-ωPBE-D3(BJ)": 9.8, "CCSD(T)": 29.4, "ωB97M-V in C-PCM": 24.1}, "energy_without_thermal_terms_by_ωB97M-V_kJ_per_mol": -66.0, "centre": "Si2", "centre's_charge": 1.95, "centre's_neighbours": [{"atoms": "Si2–N5", "group": "N(Si)(Si), which leaves", "length_ang": 1.728, "bond_order": 0.76, "charge": -1.33, "hydrogen_bonds_accepted": 0}, {"atoms": "Si2–F1", "group": "F", "length_ang": 1.733, "bond_order": 0.46, "charge": -0.59, "hydrogen_bonds_accepted": 1, "angle_from_the_leaving_atom": 92}, {"atoms": "Si2–F3", "group": "F", "length_ang": 1.72, "bond_order": 0.48, "charge": -0.61, "hydrogen_bonds_accepted": 1, "angle_from_the_leaving_atom": 92}, {"atoms": "Si2–F4", "group": "F", "length_ang": 1.629, "bond_order": 0.61, "charge": -0.59, "hydrogen_bonds_accepted": 0, "angle_from_the_leaving_atom": 123}, {"atoms": "Si2–O11", "group": "O(P)", "length_ang": 1.696, "bond_order": 0.61, "charge": -0.97, "hydrogen_bonds_accepted": 0, "angle_from_the_leaving_atom": 122}]}, {"point": "saddle 2", "what": "Between the two ends of its descents, H28 moves from O14 to N5.", "unstable_mode_per_cm": "1027i", "that_mode_mostly_changes": ["N5–H28", "O14–H28"], "free_energy_at_25_C_kJ_per_mol": {"ωB97M-V": 44.0, "PBE0-D3(BJ)": 37.8, "r²SCAN-D4": 32.6, "LC-ωPBE-D3(BJ)": 36.0, "CCSD(T)": 60.4, "ωB97M-V in C-PCM": 47.8}, "energy_without_thermal_terms_by_ωB97M-V_kJ_per_mol": -22.0, "centre": "Si2", "centre's_charge": 1.98, "centre's_neighbours": [{"atoms": "Si2–N5", "group": "NH(Si)(Si), which leaves", "length_ang": 1.814, "bond_order": 0.6, "charge": -1.22, "hydrogen_bonds_accepted": 0}, {"atoms": "Si2–F1", "group": "F", "length_ang": 1.69, "bond_order": 0.51, "charge": -0.62, "hydrogen_bonds_accepted": 0, "angle_from_the_leaving_atom": 89}, {"atoms": "Si2–F3", "group": "F", "length_ang": 1.686, "bond_order": 0.51, "charge": -0.62, "hydrogen_bonds_accepted": 0, "angle_from_the_leaving_atom": 91}, {"atoms": "Si2–F4", "group": "F", "length_ang": 1.63, "bond_order": 0.62, "charge": -0.58, "hydrogen_bonds_accepted": 0, "angle_from_the_leaving_atom": 124}, {"atoms": "Si2–O11", "group": "O(P)", "length_ang": 1.676, "bond_order": 0.64, "charge": -0.96, "hydrogen_bonds_accepted": 0, "angle_from_the_leaving_atom": 117}], "other_changing_bonds": [{"atoms": "N5–H28", "length_ang": 1.278, "bond_order": 0.44}, {"atoms": "O14–H28", "length_ang": 1.254, "bond_order": 0.39}]}, {"point": "intermediate 2", "what": "an adduct", "molecules": "Si₃H₉PNO₄F₃ + 3 H₂O", "free_energy_at_25_C_kJ_per_mol": {"ωB97M-V": 14.5, "PBE0-D3(BJ)": 15.6, "r²SCAN-D4": 12.4, "LC-ωPBE-D3(BJ)": 10.5, "CCSD(T)": 25.1, "ωB97M-V in C-PCM": 19.2}, "energy_without_thermal_terms_by_ωB97M-V_kJ_per_mol": -60.3, "centre": "Si2", "centre's_charge": 2.0, "centre's_neighbours": [{"atoms": "Si2–N5", "group": "NH(Si)(Si), which leaves", "length_ang": 1.962, "bond_order": 0.45, "charge": -1.11, "hydrogen_bonds_accepted": 0}, {"atoms": "Si2–F1", "group": "F", "length_ang": 1.659, "bond_order": 0.57, "charge": -0.61, "hydrogen_bonds_accepted": 0, "angle_from_the_leaving_atom": 179}, {"atoms": "Si2–F3", "group": "F", "length_ang": 1.626, "bond_order": 0.6, "charge": -0.58, "hydrogen_bonds_accepted": 0, "angle_from_the_leaving_atom": 87}, {"atoms": "Si2–F4", "group": "F", "length_ang": 1.621, "bond_order": 0.61, "charge": -0.58, "hydrogen_bonds_accepted": 0, "angle_from_the_leaving_atom": 88}, {"atoms": "Si2–O8", "group": "O(P)", "length_ang": 1.663, "bond_order": 0.64, "charge": -0.98, "hydrogen_bonds_accepted": 0, "angle_from_the_leaving_atom": 86}]}, {"point": "saddle 3", "what": "Between the two ends of its descents, Si2–N5 breaks.", "unstable_mode_per_cm": "91i", "that_mode_mostly_changes": ["Si2–N5"], "free_energy_at_25_C_kJ_per_mol": {"ωB97M-V": 28.6, "PBE0-D3(BJ)": 30.0, "r²SCAN-D4": 23.3, "LC-ωPBE-D3(BJ)": 31.0, "CCSD(T)": 38.6, "ωB97M-V in C-PCM": 31.0}, "energy_without_thermal_terms_by_ωB97M-V_kJ_per_mol": -37.9, "centre": "Si2", "centre's_charge": 2.08, "centre's_neighbours": [{"atoms": "Si2–N5", "group": "NH(Si)(Si), which leaves", "length_ang": 2.581, "bond_order": 0.16, "charge": -1.17, "hydrogen_bonds_accepted": 0}, {"atoms": "Si2–F1", "group": "F", "length_ang": 1.609, "bond_order": 0.63, "charge": -0.58, "hydrogen_bonds_accepted": 0, "angle_from_the_leaving_atom": 178}, {"atoms": "Si2–F3", "group": "F", "length_ang": 1.587, "bond_order": 0.66, "charge": -0.55, "hydrogen_bonds_accepted": 0, "angle_from_the_leaving_atom": 79}, {"atoms": "Si2–F4", "group": "F", "length_ang": 1.586, "bond_order": 0.66, "charge": -0.56, "hydrogen_bonds_accepted": 0, "angle_from_the_leaving_atom": 79}, {"atoms": "Si2–O8", "group": "O(P)", "length_ang": 1.617, "bond_order": 0.71, "charge": -0.98, "hydrogen_bonds_accepted": 0, "angle_from_the_leaving_atom": 79}]}, {"point": "the products' complex", "molecules": "SiH₃PO₅F₃⁻ + Si₂H₈N⁺ + 2 H₂O", "free_energy_at_25_C_kJ_per_mol": {"ωB97M-V": -11.8, "PBE0-D3(BJ)": -11.4, "r²SCAN-D4": -15.2, "LC-ωPBE-D3(BJ)": -15.4, "CCSD(T)": -1.8, "ωB97M-V in C-PCM": -10.6}, "energy_without_thermal_terms_by_ωB97M-V_kJ_per_mol": -83.5, "centre": "Si2", "centre's_charge": 2.02, "centre's_neighbours": [{"atoms": "Si2–N5", "group": "NH₂(Si)(Si), which leaves", "length_ang": 3.88, "bond_order": 0, "charge": -0.96, "hydrogen_bonds_accepted": 0}, {"atoms": "Si2–F1", "group": "F", "length_ang": 1.628, "bond_order": 0.6, "charge": -0.6, "hydrogen_bonds_accepted": 0}, {"atoms": "Si2–F3", "group": "F", "length_ang": 1.632, "bond_order": 0.6, "charge": -0.6, "hydrogen_bonds_accepted": 0}, {"atoms": "Si2–F4", "group": "F", "length_ang": 1.688, "bond_order": 0.54, "charge": -0.64, "hydrogen_bonds_accepted": 0}, {"atoms": "Si2–O12", "group": "O(P)", "length_ang": 1.778, "bond_order": 0.5, "charge": -0.98, "hydrogen_bonds_accepted": 0}, {"atoms": "Si2–O15", "group": "OH", "length_ang": 1.667, "bond_order": 0.69, "charge": -0.88, "hydrogen_bonds_accepted": 1}]}], "barrier": {"at_25_C_kJ_per_mol": {"ωB97M-V": 44.0, "PBE0-D3(BJ)": 37.8, "r²SCAN-D4": 32.6, "LC-ωPBE-D3(BJ)": 36.0, "CCSD(T)": 60.4, "ωB97M-V in C-PCM": 47.8}, "range_over_the_methods_kJ_per_mol": 27.8, "that_range_as_percent_of_ωB97M-V's_barrier": 63, "by_ωB97M-V_it_runs": "from the separate reactants to saddle 2", "its_parts_by_ωB97M-V_kJ_per_mol": {"energy_in_a_vacuum": -49.8, "the_continuum": 27.8, "zero_point_energy": 2.3, "thermal_enthalpy": -4.4, "minus_T_times_entropy": 68.1}, "the_same_rise_by_the_structures'_B3LYP-D4_kJ_per_mol": 37.0}, "rates": [{"celsius": 25, "barrier_by_ωB97M-V_kJ_per_mol": 44.0, "log10_of_the_rate_per_second_with_1_mol_per_L_of_etchant": {"ωB97M-V": 5.1, "PBE0-D3(BJ)": 6.2, "r²SCAN-D4": 7.1, "LC-ωPBE-D3(BJ)": 6.5, "CCSD(T)": 2.2, "ωB97M-V in C-PCM": 4.4}, "log10_of_the_dilute_rate_constant_from_the_separate_reactants_by_ωB97M-V_L_per_mol_s": 5.1}, {"celsius": 80, "barrier_by_ωB97M-V_kJ_per_mol": 56.3, "log10_of_the_rate_per_second_with_1_mol_per_L_of_etchant": {"ωB97M-V": 4.5, "PBE0-D3(BJ)": 5.4, "r²SCAN-D4": 6.2, "LC-ωPBE-D3(BJ)": 5.7, "CCSD(T)": 2.1, "ωB97M-V in C-PCM": 4.0}}, {"celsius": 160, "barrier_by_ωB97M-V_kJ_per_mol": 74.2, "log10_of_the_rate_per_second_with_1_mol_per_L_of_etchant": {"ωB97M-V": 4.0, "PBE0-D3(BJ)": 4.7, "r²SCAN-D4": 5.4, "LC-ωPBE-D3(BJ)": 5.0, "CCSD(T)": 2.0, "ωB97M-V in C-PCM": 3.5}}], "other_minima": [{"point": "intermediate 3", "what": "an adduct", "molecules": "Si₃H₈NOF₃ + H₃PO₄ + 2 H₂O", "free_energy_at_25_C_kJ_per_mol": {"ωB97M-V": 10.9, "PBE0-D3(BJ)": 11.2, "r²SCAN-D4": 8.5, "LC-ωPBE-D3(BJ)": 6.5, "CCSD(T)": 20.6, "ωB97M-V in C-PCM": 13.1}, "energy_without_thermal_terms_by_ωB97M-V_kJ_per_mol": -58.3, "centre": "Si2", "centre's_charge": 2.0, "centre's_neighbours": [{"atoms": "Si2–N5", "group": "NH(Si)(Si), which leaves", "length_ang": 1.956, "bond_order": 0.45, "charge": -1.12, "hydrogen_bonds_accepted": 0}, {"atoms": "Si2–F1", "group": "F", "length_ang": 1.629, "bond_order": 0.6, "charge": -0.58, "hydrogen_bonds_accepted": 0, "angle_from_the_leaving_atom": 87}, {"atoms": "Si2–F3", "group": "F", "length_ang": 1.665, "bond_order": 0.57, "charge": -0.62, "hydrogen_bonds_accepted": 0, "angle_from_the_leaving_atom": 179}, {"atoms": "Si2–F4", "group": "F", "length_ang": 1.633, "bond_order": 0.58, "charge": -0.57, "hydrogen_bonds_accepted": 1, "angle_from_the_leaving_atom": 88}, {"atoms": "Si2–O14", "group": "OH", "length_ang": 1.662, "bond_order": 0.7, "charge": -0.86, "hydrogen_bonds_accepted": 1, "angle_from_the_leaving_atom": 87}]}, {"point": "intermediate 4", "what": "an adduct", "molecules": "Si₃H₇NOF₃⁻ + H₃PO₄ + H₃O⁺ + H₂O", "free_energy_at_25_C_kJ_per_mol": {"ωB97M-V": 24.3, "PBE0-D3(BJ)": 23.1, "r²SCAN-D4": 16.1, "LC-ωPBE-D3(BJ)": 22.7, "CCSD(T)": 39.5, "ωB97M-V in C-PCM": 29.8}, "energy_without_thermal_terms_by_ωB97M-V_kJ_per_mol": -45.2, "centre": "Si2", "centre's_charge": 1.95, "centre's_neighbours": [{"atoms": "Si2–N5", "group": "N(Si)(Si), which leaves", "length_ang": 1.732, "bond_order": 0.74, "charge": -1.33, "hydrogen_bonds_accepted": 0}, {"atoms": "Si2–F1", "group": "F", "length_ang": 1.696, "bond_order": 0.51, "charge": -0.62, "hydrogen_bonds_accepted": 0, "angle_from_the_leaving_atom": 94}, {"atoms": "Si2–F3", "group": "F", "length_ang": 1.739, "bond_order": 0.45, "charge": -0.58, "hydrogen_bonds_accepted": 1, "angle_from_the_leaving_atom": 91}, {"atoms": "Si2–F4", "group": "F", "length_ang": 1.652, "bond_order": 0.57, "charge": -0.57, "hydrogen_bonds_accepted": 1, "angle_from_the_leaving_atom": 120}, {"atoms": "Si2–O14", "group": "OH", "length_ang": 1.686, "bond_order": 0.66, "charge": -0.83, "hydrogen_bonds_accepted": 1, "angle_from_the_leaving_atom": 123}]}, {"point": "intermediate 5", "what": "an adduct", "molecules": "Si₃H₈NOF₃ + H₃PO₄ + 2 H₂O", "free_energy_at_25_C_kJ_per_mol": {"ωB97M-V": 32.3, "PBE0-D3(BJ)": 32.8, "r²SCAN-D4": 25.8, "LC-ωPBE-D3(BJ)": 31.9, "CCSD(T)": 46.1, "ωB97M-V in C-PCM": 36.5}, "energy_without_thermal_terms_by_ωB97M-V_kJ_per_mol": -38.2, "centre": "Si2", "centre's_charge": 1.96, "centre's_neighbours": [{"atoms": "Si2–N5", "group": "N(Si)(Si), which leaves", "length_ang": 1.728, "bond_order": 0.77, "charge": -1.32, "hydrogen_bonds_accepted": 0}, {"atoms": "Si2–F1", "group": "F", "length_ang": 1.69, "bond_order": 0.51, "charge": -0.62, "hydrogen_bonds_accepted": 0, "angle_from_the_leaving_atom": 93}, {"atoms": "Si2–F3", "group": "F", "length_ang": 1.688, "bond_order": 0.51, "charge": -0.62, "hydrogen_bonds_accepted": 0, "angle_from_the_leaving_atom": 93}, {"atoms": "Si2–F4", "group": "F", "length_ang": 1.658, "bond_order": 0.57, "charge": -0.57, "hydrogen_bonds_accepted": 1, "angle_from_the_leaving_atom": 121}, {"atoms": "Si2–O14", "group": "OH₂", "length_ang": 1.73, "bond_order": 0.57, "charge": -0.72, "hydrogen_bonds_accepted": 0, "angle_from_the_leaving_atom": 125}]}], "ways_into_side_wells": [{"from": "the reactants' complex", "to": "intermediate 5", "point": "saddle 4", "what": "Between the two ends of its descents, Si2–O14 forms.", "unstable_mode_per_cm": "132i", "that_mode_mostly_changes": ["Si2–O14"], "free_energy_at_25_C_kJ_per_mol": {"ωB97M-V": 43.8, "PBE0-D3(BJ)": 48.3, "r²SCAN-D4": 41.1, "LC-ωPBE-D3(BJ)": 47.9, "CCSD(T)": 54.8, "ωB97M-V in C-PCM": 46.3}, "energy_without_thermal_terms_by_ωB97M-V_kJ_per_mol": -23.7, "centre": "Si2", "centre's_charge": 2.01, "centre's_neighbours": [{"atoms": "Si2–N5", "group": "N(Si)(Si), which leaves", "length_ang": 1.689, "bond_order": 0.81, "charge": -1.34, "hydrogen_bonds_accepted": 0}, {"atoms": "Si2–F1", "group": "F", "length_ang": 1.609, "bond_order": 0.63, "charge": -0.56, "hydrogen_bonds_accepted": 1, "angle_from_the_leaving_atom": 120}, {"atoms": "Si2–F3", "group": "F", "length_ang": 1.596, "bond_order": 0.65, "charge": -0.56, "hydrogen_bonds_accepted": 0, "angle_from_the_leaving_atom": 119}, {"atoms": "Si2–F4", "group": "F", "length_ang": 1.627, "bond_order": 0.6, "charge": -0.59, "hydrogen_bonds_accepted": 0, "angle_from_the_leaving_atom": 103}, {"atoms": "Si2–O14", "group": "OH₂", "length_ang": 2.37, "bond_order": 0.18, "charge": -0.72, "hydrogen_bonds_accepted": 1, "angle_from_the_leaving_atom": 86}]}, {"from": "intermediate 5", "to": "intermediate 4", "point": "saddle 5", "what": "Between the two ends of its descents, H30 moves from O14 to O15.", "unstable_mode_per_cm": "404i", "that_mode_mostly_changes": ["O15–H30", "O14–H30"], "free_energy_at_25_C_kJ_per_mol": {"ωB97M-V": 29.8, "PBE0-D3(BJ)": 28.9, "r²SCAN-D4": 21.0, "LC-ωPBE-D3(BJ)": 28.3, "CCSD(T)": 45.1, "ωB97M-V in C-PCM": 34.0}, "energy_without_thermal_terms_by_ωB97M-V_kJ_per_mol": -36.5, "note": "By ωB97M-V, with the thermal terms, it lies under a neighbouring minimum, and so is no barrier from that side.", "centre": "Si2", "centre's_charge": 1.96, "centre's_neighbours": [{"atoms": "Si2–N5", "group": "N(Si)(Si), which leaves", "length_ang": 1.731, "bond_order": 0.76, "charge": -1.32, "hydrogen_bonds_accepted": 0}, {"atoms": "Si2–F1", "group": "F", "length_ang": 1.696, "bond_order": 0.5, "charge": -0.62, "hydrogen_bonds_accepted": 0, "angle_from_the_leaving_atom": 93}, {"atoms": "Si2–F3", "group": "F", "length_ang": 1.693, "bond_order": 0.5, "charge": -0.62, "hydrogen_bonds_accepted": 0, "angle_from_the_leaving_atom": 93}, {"atoms": "Si2–F4", "group": "F", "length_ang": 1.662, "bond_order": 0.56, "charge": -0.57, "hydrogen_bonds_accepted": 1, "angle_from_the_leaving_atom": 121}, {"atoms": "Si2–O14", "group": "OH₂", "length_ang": 1.714, "bond_order": 0.59, "charge": -0.76, "hydrogen_bonds_accepted": 0, "angle_from_the_leaving_atom": 125}], "other_changing_bonds": [{"atoms": "O14–H30", "length_ang": 1.169, "bond_order": 0.45}, {"atoms": "O15–H30", "length_ang": 1.246, "bond_order": 0.38}]}, {"from": "intermediate 4", "to": "intermediate 3", "point": "saddle 6", "what": "Between the two ends of its descents, H22 moves from O10 to N5 and H24 moves from O15 to O11.", "unstable_mode_per_cm": "987i", "that_mode_mostly_changes": ["N5–H22", "O10–H22"], "free_energy_at_25_C_kJ_per_mol": {"ωB97M-V": 45.8, "PBE0-D3(BJ)": 37.6, "r²SCAN-D4": 29.7, "LC-ωPBE-D3(BJ)": 36.5, "CCSD(T)": 64.3, "ωB97M-V in C-PCM": 52.1}, "energy_without_thermal_terms_by_ωB97M-V_kJ_per_mol": -18.6, "centre": "Si2", "centre's_charge": 1.97, "centre's_neighbours": [{"atoms": "Si2–N5", "group": "N(Si)(Si), which leaves", "length_ang": 1.81, "bond_order": 0.6, "charge": -1.24, "hydrogen_bonds_accepted": 1}, {"atoms": "Si2–F1", "group": "F", "length_ang": 1.699, "bond_order": 0.5, "charge": -0.62, "hydrogen_bonds_accepted": 0, "angle_from_the_leaving_atom": 91}, {"atoms": "Si2–F3", "group": "F", "length_ang": 1.695, "bond_order": 0.5, "charge": -0.63, "hydrogen_bonds_accepted": 0, "angle_from_the_leaving_atom": 90}, {"atoms": "Si2–F4", "group": "F", "length_ang": 1.634, "bond_order": 0.61, "charge": -0.59, "hydrogen_bonds_accepted": 0, "angle_from_the_leaving_atom": 119}, {"atoms": "Si2–O14", "group": "OH", "length_ang": 1.668, "bond_order": 0.69, "charge": -0.84, "hydrogen_bonds_accepted": 1, "angle_from_the_leaving_atom": 120}], "other_changing_bonds": [{"atoms": "N5–H22", "length_ang": 1.311, "bond_order": 0.39}, {"atoms": "O10–H22", "length_ang": 1.2, "bond_order": 0.42}, {"atoms": "O11–H24", "length_ang": 1.417, "bond_order": 0.25}, {"atoms": "O15–H24", "length_ang": 1.063, "bond_order": 0.58}]}], "net_reaction": {"about": "That bond's reaction with the neutral reagent, between separate molecules in the continuum with no explicit water, each at 1 mol/L but for water, which is pure. Against eight measured equilibria, ωB97M-V's net reactions are 28 kJ/mol (109%) too favourable for the four in which HF replaces a borate's OH, and 6 (47%) off on average for the rest.", "smiles": "F[Si](F)(F)N([SiH3])[SiH3] + O=P(O)(O)O >> O=P(O)(O)O[Si](F)(F)F + [SiH3]N[SiH3]", "free_energy_at_25_C_kJ_per_mol": {"ωB97M-V": -13.8, "PBE0-D3(BJ)": -12.5, "r²SCAN-D4": -17.3, "LC-ωPBE-D3(BJ)": -10.6, "CCSD(T)": -16.5, "ωB97M-V in C-PCM": -17.0}, "energy_without_thermal_terms_by_ωB97M-V_kJ_per_mol": -10.4}, "other_saddles_or_held_points": {"about": "These are the structures' own B3LYP-D4 energies, with no thermal terms, above the reactants' complex. None is on the paths above.", "list": [{"between": ["an adduct", "an adduct"], "is_a_saddle": true, "energy_kJ_per_mol": -38.7, "changing_bonds_ang": ["O–H 1.15", "O–H 1.28"]}, {"between": ["the products' complex", "an adduct"], "is_a_saddle": true, "energy_kJ_per_mol": -13.0, "changing_bonds_ang": ["Si–N 3.27", "O–H 1.50", "O–H 1.04"]}, {"between": ["intermediate 2", "an adduct"], "is_a_saddle": true, "energy_kJ_per_mol": 0.5, "changing_bonds_ang": ["Si–O 3.10"]}, {"between": ["an adduct", "an adduct"], "is_a_saddle": true, "energy_kJ_per_mol": 4.2, "changing_bonds_ang": ["O–H 1.18", "O–H 1.23"]}, {"between": ["intermediate 3", "an adduct"], "is_a_saddle": true, "energy_kJ_per_mol": 17.4, "changing_bonds_ang": ["Si–O 2.73", "O–H 1.03", "O–H 1.53"]}]}, "starts_in_the_search": 9466, "series": ["Si–N(SiH₃)₂, with NH₂ or F on the centre, in which what changes is the number of F groups on the centre", "SiF₃ bound to N, in which what changes is the group that leaves", "SiF₃ bound to SiH₃ through a bridge, in which what changes is the bridge", "SiF₃–N(SiH₃)₂ with each etchant"], "structures_ang": {"the separate cluster": ["F -1.927 -1.935 0.408", "Si -1.650 -0.385 0.175", "F -2.467 0.034 -1.125", "F -2.358 0.335 1.406", "N -0.030 0.000 -0.006", "Si 1.137 -0.373 1.275", "Si 0.601 0.782 -1.466", "H 1.771 0.876 1.752", "H 2.174 -1.291 0.753", "H 0.373 -1.018 2.368", "H 2.046 0.982 -1.212", "H 0.401 -0.089 -2.646", "H -0.073 2.082 -1.682"], "the reactants' complex": ["F 0.040 1.311 2.039", "Si 0.421 -0.225 2.200", "F 1.845 -0.497 1.535", "F 0.807 -0.326 3.762", "N -0.815 -1.338 1.940", "Si -2.206 -1.086 0.879", "Si -0.817 -2.881 2.803", "O 0.054 -0.412 -2.871", "P 0.755 -0.539 -1.477", "O -0.009 0.138 -0.389", "O 0.955 -2.095 -1.281", "O 2.235 -0.062 -1.587", "O -0.069 2.816 -0.837", "O 2.635 2.336 -0.779", "O -0.802 1.975 -3.350", "H -2.525 0.347 0.738", "H -2.056 -1.757 -0.430", "H -3.332 -1.755 1.585", "H -1.398 -3.898 1.896", "H -1.628 -2.808 4.041", "H 0.581 -3.234 3.140", "H -0.290 0.528 -3.097", "H 1.713 2.688 -0.724", "H 0.141 -2.627 -1.323", "H -0.584 3.388 -0.248", "H -0.189 1.891 -0.510", "H 2.423 0.889 -1.239", "H 2.979 2.370 0.127", "H -0.280 2.421 -4.036", "H -0.584 2.442 -2.506"], "saddle 1": ["F 1.741 -1.727 0.018", "Si 2.264 -0.316 -0.521", "F 2.154 -0.245 -2.111", "F 3.857 -0.562 -0.349", "N 1.971 1.093 0.360", "Si 0.772 2.317 -0.071", "Si 2.968 1.471 1.766", "O -2.515 0.289 -1.636", "P -1.169 -0.477 -1.846", "O -0.744 -0.142 -3.327", "O -0.160 -0.121 -0.802", "O -1.426 -2.008 -1.959", "O -3.293 0.512 0.798", "O -1.101 -0.880 1.665", "O -1.545 -3.216 0.293", "H -0.508 2.171 0.652", "H 0.579 2.412 -1.531", "H 1.385 3.594 0.389", "H 4.151 2.286 1.400", "H 2.127 2.234 2.717", "H 3.411 0.207 2.396", "H -2.845 0.384 -0.665", "H -0.572 0.800 -3.502", "H -1.355 -2.494 0.941", "H -1.456 -2.521 -1.063", "H -2.591 0.021 1.290", "H -0.547 -0.712 2.442", "H -0.607 -0.529 0.888", "H -0.833 -3.865 0.407", "H -4.115 0.023 0.960"], "intermediate 1": ["F 1.456 -1.084 1.049", "Si 1.761 -0.100 -0.344", "F 2.071 0.765 -1.798", "F 3.206 -0.836 -0.496", "N 1.549 1.359 0.558", "Si 1.309 1.294 2.294", "Si 1.608 2.901 -0.277", "O -1.466 0.650 -1.493", "P -0.669 -0.558 -2.102", "O -0.010 0.041 -3.405", "O 0.470 -0.903 -1.094", "O -1.488 -1.748 -2.429", "O -1.558 -3.553 -0.421", "O -2.378 0.168 0.951", "O -0.987 -2.008 1.456", "H 2.409 0.584 2.990", "H 0.017 0.668 2.665", "H 1.290 2.689 2.796", "H 1.285 3.954 0.717", "H 2.953 3.205 -0.824", "H 0.606 2.996 -1.364", "H -1.845 0.497 -0.576", "H 0.792 0.571 -3.209", "H -0.043 -1.728 1.325", "H -1.595 -2.959 -1.216", "H -2.446 -3.931 -0.325", "H -2.171 0.878 1.584", "H -3.342 0.052 0.994", "H -1.548 -1.179 1.316", "H -1.237 -2.686 0.678"], "saddle 2": ["F 0.384 1.563 -2.085", "Si 1.317 0.341 -1.385", "F 2.314 -0.828 -0.690", "F 2.498 0.667 -2.460", "N 1.145 1.178 0.216", "Si 1.471 2.953 0.140", "Si 1.843 0.341 1.654", "O -2.209 0.035 -1.610", "P -1.322 -1.047 -2.104", "O -1.443 -1.127 -3.676", "O 0.188 -0.844 -1.745", "O -1.652 -2.481 -1.594", "O -0.923 -2.921 0.807", "O -1.354 1.149 0.630", "O -1.844 -0.836 2.379", "H 0.206 3.676 -0.088", "H 2.455 3.223 -0.928", "H 2.046 3.322 1.453", "H 3.318 0.374 1.616", "H 1.364 1.122 2.818", "H 1.299 -1.026 1.741", "H -1.770 0.802 -0.211", "H -0.942 -1.842 -4.107", "H -2.778 -0.928 2.631", "H -1.363 -2.674 -0.618", "H -1.250 -2.192 1.388", "H -1.565 0.464 1.322", "H -0.115 1.155 0.431", "H -1.362 -0.756 3.219", "H 0.045 -2.864 0.856"], "intermediate 2": ["F 2.835 1.203 0.900", "Si 1.423 1.249 0.031", "F 2.092 2.217 -1.091", "F 0.616 1.939 1.256", "N -0.231 1.328 -1.021", "Si -0.794 3.002 -1.433", "Si -0.216 0.221 -2.466", "O 1.340 -0.400 -0.163", "P 2.029 -1.717 0.393", "O 3.440 -1.884 0.000", "O 1.134 -2.865 -0.168", "O 1.874 -1.650 1.955", "O -1.410 -2.782 0.126", "O -1.896 -0.169 0.745", "O -0.331 -0.619 2.967", "H -0.165 3.363 -2.719", "H -2.264 2.940 -1.562", "H -0.387 3.923 -0.357", "H 1.146 0.218 -3.030", "H -1.166 0.812 -3.437", "H -0.675 -1.114 -2.054", "H -0.936 0.903 -0.371", "H -1.432 -0.237 1.612", "H 0.115 -2.805 -0.041", "H -1.829 -3.038 -0.711", "H -1.684 -1.843 0.281", "H 1.008 -1.300 2.333", "H -2.800 0.116 0.947", "H -0.085 0.186 3.453", "H -0.750 -1.197 3.625"], "saddle 3": ["F 2.986 1.284 1.174", "Si 1.666 1.260 0.253", "F 2.152 2.166 -0.956", "F 0.628 1.957 1.228", "N -0.455 1.322 -1.215", "Si -0.934 2.980 -1.535", "Si -0.217 0.219 -2.568", "O 1.436 -0.315 -0.037", "P 2.016 -1.757 0.380", "O 3.417 -1.949 -0.032", "O 1.049 -2.756 -0.305", "O 1.847 -1.815 1.936", "O -1.439 -2.721 0.135", "O -1.915 -0.175 0.875", "O -0.222 -0.640 3.020", "H -0.152 3.446 -2.704", "H -2.382 3.076 -1.855", "H -0.649 3.836 -0.362", "H 1.206 0.198 -2.974", "H -1.013 0.680 -3.737", "H -0.665 -1.132 -2.180", "H -1.043 0.878 -0.489", "H -1.378 -0.224 1.700", "H 0.027 -2.714 -0.107", "H -1.896 -2.937 -0.692", "H -1.709 -1.790 0.355", "H 1.019 -1.405 2.349", "H -2.809 0.069 1.157", "H 0.088 0.149 3.494", "H -0.656 -1.189 3.694"], "the products' complex": ["F -0.731 3.340 -1.102", "Si 0.630 2.681 -0.498", "F 1.346 3.486 0.727", "F 1.560 3.543 -1.612", "N -0.512 -0.958 -1.216", "Si 0.210 -2.046 -2.492", "Si -2.176 -0.262 -1.516", "O -0.759 2.392 2.995", "P -0.181 1.228 2.078", "O -1.222 0.065 2.277", "O 1.212 0.838 2.427", "O -0.382 1.779 0.653", "O -0.340 -2.193 1.276", "O 2.219 -1.580 1.704", "O 1.201 1.221 -1.066", "H -0.560 -3.302 -2.442", "H 0.040 -1.335 -3.774", "H 1.626 -2.226 -2.125", "H -2.797 -0.022 -0.205", "H -2.897 -1.291 -2.294", "H -1.963 0.966 -2.300", "H -0.682 2.232 3.951", "H -0.928 -0.839 1.937", "H 0.643 -2.145 1.445", "H -0.509 -1.482 -0.301", "H 1.936 -0.662 1.949", "H -0.646 -3.073 1.545", "H 2.693 -1.483 0.864", "H 1.811 1.283 -1.816", "H 0.157 -0.155 -1.069"], "intermediate 3": ["F 0.744 -3.521 0.345", "Si -0.361 -2.331 0.217", "F -1.595 -3.441 0.097", "F -0.963 -1.729 1.611", "N 1.120 -1.063 0.378", "Si 2.222 -1.366 1.786", "Si 2.045 -0.804 -1.167", "O -0.104 1.404 0.690", "P -1.229 1.942 -0.123", "O -1.532 1.032 -1.384", "O -2.559 2.130 0.680", "O -1.022 3.373 -0.716", "O -3.121 0.105 2.200", "O -0.752 -1.568 -1.206", "O 1.028 3.507 -2.306", "H 2.783 -0.055 2.175", "H 1.444 -1.964 2.886", "H 3.286 -2.276 1.319", "H 1.375 0.249 -1.948", "H 2.128 -2.091 -1.882", "H 3.398 -0.356 -0.763", "H -1.242 0.085 -1.312", "H 0.777 3.675 -3.229", "H -2.790 1.352 1.296", "H -3.076 0.326 3.144", "H -2.420 -0.558 2.062", "H -0.233 3.450 -1.353", "H -1.444 -1.997 -1.735", "H 0.649 -0.137 0.557", "H 1.442 2.627 -2.318"], "intermediate 4": ["F 2.436 0.824 1.342", "Si 0.857 0.330 0.968", "F -0.746 -0.110 0.459", "F 0.468 1.895 0.612", "N 0.562 -0.293 2.557", "Si -0.844 -1.294 2.854", "Si 1.702 0.055 3.838", "O -1.258 -1.254 -3.166", "P -1.468 0.219 -3.039", "O -2.054 0.661 -1.650", "O -0.169 1.019 -3.319", "O -2.509 0.777 -4.085", "O 0.194 -2.456 -1.510", "O 1.420 -0.613 -0.311", "O 0.260 3.083 -1.906", "H -0.945 -2.408 1.881", "H -2.117 -0.532 2.852", "H -0.685 -1.896 4.202", "H 1.970 1.508 3.963", "H 2.991 -0.662 3.680", "H 1.092 -0.396 5.114", "H -1.554 0.350 -0.847", "H 0.385 2.757 -0.992", "H 0.001 1.879 -2.768", "H -0.432 -1.984 -2.203", "H -0.368 -2.929 -0.869", "H -3.365 0.313 -4.116", "H 2.384 -0.662 -0.406", "H 0.701 -1.705 -0.994", "H 1.091 3.526 -2.140"], "intermediate 5": ["F 1.627 -0.619 0.459", "Si 0.350 0.356 0.983", "F -1.010 1.293 1.331", "F -0.515 -1.008 1.356", "N 1.324 1.155 2.165", "Si 0.627 2.451 3.120", "Si 2.988 0.649 2.392", "O -0.538 -2.529 -2.035", "P -2.052 -2.188 -1.828", "O -2.319 -2.229 -0.273", "O -2.513 -0.960 -2.517", "O -2.872 -3.424 -2.362", "O 1.128 -0.579 -2.634", "O 0.164 0.863 -0.661", "O -1.967 1.519 -1.697", "H 0.177 3.589 2.284", "H 1.687 2.954 4.028", "H -0.503 1.991 3.964", "H 3.824 0.887 1.191", "H 3.095 -0.777 2.784", "H 3.553 1.459 3.498", "H -1.655 -1.787 0.304", "H -2.638 1.826 -1.066", "H -2.269 0.621 -2.007", "H 0.079 -1.779 -2.303", "H 1.003 -0.177 -3.510", "H -2.697 -4.278 -1.926", "H 0.641 0.360 -1.389", "H 2.060 -0.856 -2.599", "H -0.778 1.218 -1.053"], "saddle 4": ["F 1.283 1.281 0.681", "Si 0.052 0.481 1.338", "F -1.218 0.394 0.377", "F -0.449 1.681 2.317", "N 0.349 -0.790 2.411", "Si -0.095 -2.469 2.127", "Si 1.022 -0.421 4.001", "O 0.763 0.425 -2.562", "P -0.514 0.982 -3.085", "O -0.386 1.577 -4.553", "O -1.678 -0.055 -3.172", "O -1.072 2.198 -2.282", "O -1.430 -2.151 -1.706", "O 0.751 -1.028 -0.350", "O 0.686 3.607 -1.020", "H 1.010 -3.239 1.512", "H -1.302 -2.541 1.277", "H -0.389 -3.047 3.461", "H 1.860 0.794 3.893", "H 1.854 -1.576 4.412", "H -0.044 -0.207 5.008", "H -0.053 0.951 -5.220", "H 0.295 4.350 -0.533", "H -1.603 -0.882 -2.566", "H 0.819 -0.486 -1.190", "H -2.176 -2.273 -1.098", "H -0.382 2.767 -1.790", "H 1.631 -1.417 -0.225", "H -0.663 -1.940 -1.130", "H 1.077 3.034 -0.338"], "saddle 5": ["F 1.610 -0.621 0.465", "Si 0.335 0.372 0.980", "F -1.020 1.312 1.364", "F -0.537 -0.991 1.358", "N 1.322 1.160 2.164", "Si 0.646 2.471 3.109", "Si 2.975 0.624 2.397", "O -0.527 -2.513 -2.054", "P -2.039 -2.185 -1.833", "O -2.299 -2.239 -0.279", "O -2.512 -0.952 -2.508", "O -2.858 -3.417 -2.376", "O 1.136 -0.573 -2.641", "O 0.140 0.887 -0.643", "O -1.960 1.469 -1.674", "H 0.194 3.603 2.264", "H 1.721 2.982 3.996", "H -0.475 2.036 3.977", "H 3.824 0.849 1.202", "H 3.058 -0.803 2.790", "H 3.550 1.423 3.507", "H -1.644 -1.784 0.300", "H -2.625 1.774 -1.035", "H -2.262 0.566 -1.998", "H 0.091 -1.757 -2.314", "H 1.016 -0.176 -3.519", "H -2.676 -4.276 -1.953", "H 0.636 0.395 -1.354", "H 2.064 -0.861 -2.605", "H -0.886 1.226 -1.089"], "saddle 6": ["F 1.675 0.237 1.950", "Si 0.543 1.324 1.297", "F -0.586 2.426 0.680", "F 0.823 2.335 2.550", "N -0.766 0.084 1.449", "Si -2.344 0.759 1.995", "Si -0.327 -1.506 2.167", "O 0.603 -1.948 -1.502", "P -0.591 -1.090 -2.063", "O -1.397 -0.497 -0.908", "O -0.147 -0.099 -3.102", "O -1.505 -2.150 -2.810", "O 2.864 -0.720 -0.874", "O 1.413 1.443 -0.121", "O 0.551 2.160 -2.366", "H -2.120 1.844 2.971", "H -3.058 -0.351 2.666", "H -3.128 1.223 0.836", "H 0.007 -1.355 3.599", "H 0.759 -2.141 1.404", "H -1.543 -2.344 2.041", "H -1.034 -0.225 0.203", "H -0.217 2.753 -2.290", "H 0.213 1.219 -2.728", "H 1.454 -1.465 -1.270", "H 3.461 -0.609 -1.632", "H -1.958 -2.789 -2.232", "H 2.081 0.737 -0.298", "H 3.377 -1.206 -0.208", "H 0.896 1.951 -1.403"]}, "run_times": ["search by a learned potential (OrbMol-v2) plus a model of solvation (30 atoms): 907 s on 32 vCPUs (AMD EPYC).", "convergence of saddles, with the descents to their ends, by B3LYP-D4 in C-PCM water, in PySCF, 12 runs (30 atoms): 419 to 1,662 s each on 16 vCPUs (AMD EPYC, Intel Xeon).", "relaxation of the lowest candidates by B3LYP-D4 in C-PCM water, in PySCF, 8 runs (30 atoms): 453 to 895 s each on 16 vCPUs (AMD EPYC, Intel Xeon).", "vibrations by B3LYP-D4 in C-PCM water, in PySCF, 14 runs (30 atoms): 833 to 1,229 s each on 32 vCPUs (AMD EPYC, Intel Xeon).", "def2-TZVPD single points in PySCF, in four functionals in SMD water, and in ωB97M-V also in C-PCM and a vacuum, 17 runs (30 atoms): 632 to 1,072 s each on 8 vCPUs (AMD EPYC, Intel Xeon).", "search by a learned potential (OrbMol-v2) plus a model of solvation, 4 runs (11 to 17 atoms): 78 to 428 s each on 16 vCPUs (AMD EPYC, Intel Xeon).", "relaxation of the lowest candidates by B3LYP-D4 in C-PCM water, in PySCF, 6 runs (8 to 17 atoms): 53 to 437 s each on 4 vCPUs (AMD EPYC, Intel Xeon).", "vibrations by B3LYP-D4 in C-PCM water, in PySCF, 4 runs (11 to 17 atoms): 85 to 213 s each on 16 vCPUs (AMD EPYC, Intel Xeon).", "def2-TZVPD single points in PySCF, in four functionals in SMD water, and in ωB97M-V also in C-PCM and a vacuum, 6 runs (8 to 17 atoms): 84 to 293 s each on 4 vCPUs (AMD EPYC, Intel Xeon).", "search by a learned potential (OrbMol-v2) plus a model of solvation, 2 runs (8 to 10 atoms): 133 to 161 s each on 4 vCPUs (AMD EPYC).", "vibrations by B3LYP-D4 in C-PCM water, in PySCF, 2 runs (8 to 10 atoms): 79 to 86 s each on 4 vCPUs (AMD EPYC)."]}